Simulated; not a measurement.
{"material": "amorphous La₀.₈Sc₀.₂O₁.₅ on monolayer MoS₂", "family": "amorphous insulators on monolayer channels", "design": {"channel": "MoS2", "host": "La", "guest": "Sc", "share": 0.2, "nitrogen": 0}, "what": "one periodic stack of amorphous La₀.₈Sc₀.₂O₁.₅ and monolayer MoS₂, with two interfaces", "formula": "La32Mo12Sc8H8O64S24", "method": "A stack is periodic, with one perfect trigonal prismatic sheet of 12 formula units between the two faces of a film of the insulator. The film was melted and quenched alone by the learned potential PET-MAD, with every mass set to 25 u, and four hydrogens on each face, which extra anions balance (two H₂O in an oxide). Restraints kept it within 21 Å, the anions apart, and each hydrogen on an anion near its face. That potential, with D3's dispersion, laid the sheet on the film and set the stack's height. Then r²SCAN+rVV10 relaxed its atoms for up to about eight steps at Γ, and r²SCAN at one other k-point lined up the sheet and the film's middle by the potentials at their atoms. The insulator's edges are medians over 6 cells of the glass alone, which PET-MAD quenched and r²SCAN relaxed. They are from PBE0 with 1/ε∞ of exact exchange, in one snapshot of PET-MAD's zero-point and 300 K vibrations. The sheet is cut from the 2H crystal, as r²SCAN+rVV10 relaxes that. Its edges are the free sheet's in HSE06, each moved as spin–orbit coupling moves r²SCAN's. The code is our DFT code, but for the crystal, the spin–orbit shifts and the glass's ε∞, which are VASP's.", "check_against_measurements": {"summary": "This method failed its check, against 20 barriers for holes by photoemission on MoS₂ and WS₂ of one or more layers. A change of insulator was 1.31 eV off (root mean square), where 0.5 was allowed and predicting no change gives 1.28. The values were 1.0 eV off, and the worst, one each of TiO₂ and ZnO, 2.5 eV. Three changes of channel on silica were 0.95 eV off, against 0.57. Six conduction edges by internal photoemission were from 0.4 eV too low to 1.4 eV too high. These figures are from before hydrogen was tethered to the anions in the melt. The channel's gap, which the barrier for electrons subtracts, is unchecked, as are the density, the permittivity and the bonds.", "properties": {}}, "caveats": ["The barriers rest on the dipoles of the film's faces, which the potential and the assumed amount of hydrogen set, and the standard errors leave that out. The potential feels no long-range field, and nothing keeps a film unpolarised. So a stack's barriers are for the film's middle, between faces whose own can differ by 2 eV. An insulator that is grown on a sheet may meet it quite differently, and its screening of the sheet's gap isn't included.", "A stack has a gap if r²SCAN gives it over 0.3 eV at its one k-point. The others are averaged in, and the mean is unsound if they are the majority.", "By our own rule, a cell is partly crystallised if its cations' strongest Bragg peak is over half a perfect crystal's. Glassy ones have 0.15 to 0.4 of it, and some lie between.", "The hybrid's gaps of these glasses can miss those of real films by about 2 eV either way. Silica's is 9.9 eV against a measured 8.9 (Afanas'ev and Stesmans, 2000).", "The quick quench leaves defects in some films, such as molecules of water, or silicon with under four anions."], "this_stack": {"electron_barrier_ev": 4.142, "hole_barrier_ev": -0.904, "r2scan_gap_at_one_k_point_ev": 0.295}, "mean_of_all_stacks": {"electron_barrier_ev": 3.79, "hole_barrier_ev": -0.552, "percent_with_a_gap": 93.333}, "partly_crystallised": false, "strongest_bragg_peak_of_the_cations": 0.466, "closest_pair_across_without_hydrogen": {"atoms": "S–O", "angstrom": 2.91}, "hydrogens_on_no_anion": 0, "oxygens_with_two_or_more_hydrogens": 0, "quench_ps": 15.0, "structure_from_learned_potential": {"lattice_angstrom": [[11.0, 0.0, 0.0], [-5.5, 9.526, 0.0], [0.0, 0.0, 25.138]], "sites_fractional": [["Mo", 0.1749, 0.6835, 0.0598], ["S", 0.8414, 0.3466, 0.9985], ["S", 0.8378, 0.3459, 0.1208], ["Mo", 0.3394, 0.0134, 0.0586], ["S", 0.008, 0.6821, 0.9981], ["S", 0.006, 0.686, 0.1194], ["Mo", 0.1734, 0.1806, 0.0593], ["S", 0.8394, 0.8478, 0.9962], ["S", 0.8405, 0.8485, 0.1207], ["Mo", 0.3419, 0.5151, 0.0599], ["S", 0.0071, 0.181, 0.9974], ["S", 0.0064, 0.1793, 0.1214], ["Mo", 0.5073, 0.8481, 0.0596], ["S", 0.1726, 0.5145, 0.999], ["S", 0.1746, 0.5147, 0.1212], ["Mo", 0.5067, 0.3478, 0.059], ["S", 0.1744, 0.0162, 0.9966], ["S", 0.174, 0.0149, 0.1207], ["Mo", 0.6747, 0.6826, 0.0591], ["S", 0.3396, 0.3487, 0.9979], ["S", 0.3402, 0.3465, 0.1215], ["Mo", 0.8397, 0.0134, 0.0589], ["S", 0.5075, 0.6817, 0.9977], ["S", 0.5089, 0.6822, 0.1216], ["Mo", 0.6739, 0.1788, 0.0591], ["S", 0.3408, 0.8473, 0.9974], ["S", 0.3412, 0.8499, 0.1216], ["Mo", 0.8399, 0.5142, 0.0589], ["S", 0.5083, 0.1811, 0.9975], ["S", 0.5074, 0.1805, 0.1194], ["Mo", 0.0067, 0.8508, 0.0582], ["S", 0.6737, 0.515, 0.997], ["S", 0.6741, 0.5147, 0.121], ["Mo", 0.0065, 0.3459, 0.0601], ["S", 0.6731, 0.0131, 0.9972], ["S", 0.6742, 0.0144, 0.1213], ["O", 0.5472, 0.9643, 0.8071], ["O", 0.9382, 0.526, 0.6652], ["O", 0.6415, 0.4222, 0.6649], ["La", 0.6468, 0.2844, 0.3482], ["O", 0.4375, 0.0664, 0.32], ["O", 0.6503, 0.3652, 0.7804], ["Sc", 0.8392, 0.6568, 0.3384], ["O", 0.0896, 0.0623, 0.8168], ["O", 0.198, 0.2738, 0.7455], ["O", 0.864, 0.2073, 0.7251], ["La", 0.5127, 0.5577, 0.5896], ["O", 0.0165, 0.0111, 0.7027], ["La", 0.7502, 0.8278, 0.6892], ["O", 0.7652, 0.5201, 0.4], ["Sc", 0.0032, 0.9314, 0.4249], ["O", 0.4392, 0.4487, 0.8153], ["O", 0.143, 0.8693, 0.7561], ["O", 0.5651, 0.8311, 0.2921], ["Sc", 0.4214, 0.811, 0.6285], ["O", 0.4788, 0.7127, 0.4218], ["O", 0.198, 0.9883, 0.6245], ["O", 0.6544, 0.284, 0.2505], ["La", 0.9698, 0.6071, 0.4545], ["La", 0.7988, 0.504, 0.5869], ["O", 0.3921, 0.4778, 0.3697], ["O", 0.2036, 0.9841, 0.449], ["O", 0.3409, 0.6234, 0.5759], ["La", 0.2237, 0.2951, 0.8505], ["Sc", 0.1901, 0.0704, 0.7472], ["O", 0.3891, 0.1515, 0.5347], ["O", 0.5286, 0.9973, 0.6722], ["O", 0.3561, 0.335, 0.6312], ["O", 0.699, 0.7158, 0.3602], ["La", 0.0483, 0.7807, 0.6704], ["O", 0.8976, 0.3776, 0.4869], ["Sc", 0.9713, 0.1287, 0.7658], ["O", 0.1075, 0.1402, 0.4012], ["O", 0.3969, 0.2416, 0.8848], ["O", 0.8455, 0.6904, 0.7325], ["La", 0.7306, 0.1934, 0.8009], ["O", 0.8379, 0.9759, 0.4433], ["O", 0.2454, 0.7287, 0.6751], ["La", 0.8268, 0.8781, 0.5417], ["La", 0.1004, 0.5322, 0.2959], ["O", 0.9933, 0.5338, 0.2145], ["La", 0.277, 0.2257, 0.4745], ["O", 0.6023, 0.7009, 0.5131], ["O", 0.5916, 0.7876, 0.6196], ["O", 0.6944, 0.6761, 0.8515], ["La", 0.1849, 0.9056, 0.5376], ["La", 0.958, 0.2358, 0.4308], ["O", 0.04, 0.3361, 0.6228], ["O", 0.1759, 0.0958, 0.2585], ["La", 0.1109, 0.4877, 0.7084], ["La", 0.0701, 0.5265, 0.846], ["La", 0.9182, 0.8165, 0.8147], ["La", 0.783, 0.1659, 0.6395], ["O", 0.9342, 0.7859, 0.4845], ["O", 0.9982, 0.2733, 0.8263], ["O", 0.3979, 0.9145, 0.5689], ["O", 0.035, 0.6445, 0.5522], ["O", 0.2173, 0.6801, 0.4619], ["O", 0.6232, 0.4599, 0.5241], ["La", 0.1136, 0.1597, 0.6236], ["O", 0.2613, 0.4595, 0.2572], ["O", 0.3846, 0.1405, 0.7238], ["O", 0.861, 0.0246, 0.6143], ["O", 0.8327, 0.7315, 0.6129], ["O", 0.801, 0.9352, 0.7774], ["O", 0.2556, 0.6913, 0.3504], ["La", 0.4502, 0.7953, 0.5021], ["O", 0.444, 0.3383, 0.2863], ["La", 0.4547, 0.3979, 0.7253], ["O", 0.947, 0.4797, 0.7699], ["La", 0.4164, 0.1525, 0.2407], ["La", 0.3026, 0.9071, 0.385], ["Sc", 0.7912, 0.4774, 0.2359], ["O", 0.5069, 0.987, 0.4421], ["O", 0.0834, 0.0745, 0.5335], ["La", 0.3674, 0.8932, 0.7497], ["O", 0.5331, 0.6473, 0.7268], ["La", 0.1163, 0.4826, 0.5475], ["O", 0.763, 0.1738, 0.3784], ["La", 0.5962, 0.2201, 0.4915], ["La", 0.2279, 0.2723, 0.3266], ["O", 0.0203, 0.7957, 0.3732], ["La", 0.6226, 0.4452, 0.8627], ["La", 0.6524, 0.9175, 0.3815], ["O", 0.2561, 0.6366, 0.7834], ["O", 0.2939, 0.5423, 0.8819], ["O", 0.8736, 0.4957, 0.3089], ["O", 0.1022, 0.394, 0.3643], ["La", 0.5108, 0.6996, 0.8137], ["Sc", 0.7961, 0.491, 0.725], ["O", 0.7393, 0.6134, 0.2638], ["O", 0.6749, 0.2452, 0.5816], ["O", 0.7882, 0.3512, 0.8759], ["La", 0.4498, 0.1554, 0.6286], ["Sc", 0.2763, 0.5604, 0.4076], ["O", 0.2084, 0.4088, 0.473], ["O", 0.001, 0.694, 0.8717], ["O", 0.4909, 0.2868, 0.4256], ["La", 0.528, 0.5938, 0.2898], ["La", 0.5885, 0.5586, 0.4374], ["H", 0.0346, 0.5416, 0.1802], ["H", 0.0959, 0.0324, 0.2376], ["H", 0.5163, 0.8728, 0.2754], ["H", 0.2541, 0.4264, 0.2212], ["H", 0.313, 0.5567, 0.9194], ["H", 0.0074, 0.7146, 0.9092], ["H", 0.3795, 0.1677, 0.9094], ["H", 0.7933, 0.3191, 0.9111]]}, "structure_after_r2scan": {"lattice_angstrom": [[11.0, 0.0, 0.0], [-5.5, 9.526, 0.0], [0.0, 0.0, 25.138]], "sites_fractional": [["Mo", 0.1979, 0.7581, 0.058], ["S", 0.8661, 0.4243, 0.9954], ["S", 0.8614, 0.421, 0.119], ["Mo", 0.3642, 0.0906, 0.0563], ["S", 0.0321, 0.7583, 0.9958], ["S", 0.0304, 0.7591, 0.1194], ["Mo", 0.1984, 0.2575, 0.0568], ["S", 0.8643, 0.9238, 0.9947], ["S", 0.8642, 0.9238, 0.1195], ["Mo", 0.3656, 0.5906, 0.057], ["S", 0.0313, 0.2579, 0.995], ["S", 0.0319, 0.2567, 0.1195], ["Mo", 0.5316, 0.9235, 0.0571], ["S", 0.1972, 0.5921, 0.996], ["S", 0.2, 0.5907, 0.1194], ["Mo", 0.5318, 0.4233, 0.057], ["S", 0.1967, 0.0903, 0.9945], ["S", 0.1987, 0.0915, 0.1189], ["Mo", 0.6983, 0.7571, 0.0571], ["S", 0.3661, 0.4237, 0.995], ["S", 0.3653, 0.4234, 0.1193], ["Mo", 0.8647, 0.0902, 0.0573], ["S", 0.5317, 0.7568, 0.9947], ["S", 0.532, 0.7571, 0.1193], ["Mo", 0.6977, 0.2557, 0.057], ["S", 0.3641, 0.9226, 0.995], ["S", 0.3656, 0.9254, 0.1195], ["Mo", 0.8649, 0.5904, 0.0574], ["S", 0.5329, 0.2572, 0.9948], ["S", 0.5306, 0.2561, 0.1187], ["Mo", 0.0309, 0.9248, 0.0572], ["S", 0.6989, 0.5902, 0.9949], ["S", 0.6979, 0.5898, 0.1194], ["Mo", 0.0316, 0.4238, 0.0577], ["S", 0.6981, 0.0893, 0.9948], ["S", 0.6979, 0.0898, 0.1195], ["O", 0.5343, 0.9289, 0.8091], ["O", 0.9279, 0.4976, 0.6656], ["O", 0.6303, 0.3866, 0.6636], ["La", 0.6427, 0.2696, 0.3499], ["O", 0.4468, 0.0403, 0.3184], ["O", 0.6325, 0.3429, 0.7802], ["Sc", 0.8379, 0.64, 0.34], ["O", 0.0812, 0.0333, 0.8169], ["O", 0.1823, 0.2444, 0.744], ["O", 0.8443, 0.1601, 0.7229], ["La", 0.5209, 0.5376, 0.5921], ["O", 0.0026, 0.9786, 0.7042], ["La", 0.7528, 0.8032, 0.6828], ["O", 0.7651, 0.501, 0.4007], ["Sc", 0.0032, 0.9146, 0.4244], ["O", 0.4362, 0.4427, 0.8143], ["O", 0.1314, 0.8393, 0.7567], ["O", 0.5647, 0.8179, 0.2932], ["Sc", 0.4152, 0.783, 0.6316], ["O", 0.4748, 0.695, 0.4227], ["O", 0.1878, 0.9623, 0.6251], ["O", 0.6587, 0.2744, 0.2393], ["La", 0.9684, 0.5871, 0.4565], ["La", 0.792, 0.4647, 0.5858], ["O", 0.389, 0.4585, 0.3723], ["O", 0.2017, 0.9665, 0.4474], ["O", 0.343, 0.5978, 0.5812], ["La", 0.2136, 0.2765, 0.8436], ["Sc", 0.1795, 0.0413, 0.7462], ["O", 0.3863, 0.1257, 0.5342], ["O", 0.5119, 0.9643, 0.6782], ["O", 0.3541, 0.3152, 0.6304], ["O", 0.7005, 0.7006, 0.3627], ["La", 0.0428, 0.7483, 0.6677], ["O", 0.8943, 0.3624, 0.4926], ["Sc", 0.9527, 0.0902, 0.7655], ["O", 0.1048, 0.1244, 0.4022], ["O", 0.3821, 0.2345, 0.8938], ["O", 0.8364, 0.6597, 0.7315], ["La", 0.7074, 0.1621, 0.7951], ["O", 0.8353, 0.9594, 0.4449], ["O", 0.2319, 0.6909, 0.6776], ["La", 0.8231, 0.8569, 0.539], ["La", 0.0977, 0.5123, 0.2967], ["O", 0.0098, 0.5785, 0.2171], ["La", 0.2791, 0.2088, 0.4765], ["O", 0.5987, 0.6742, 0.5133], ["O", 0.6038, 0.8067, 0.6108], ["O", 0.6927, 0.6602, 0.8545], ["La", 0.1836, 0.8853, 0.5366], ["La", 0.9586, 0.2196, 0.4354], ["O", 0.0299, 0.309, 0.6241], ["O", 0.1782, 0.0786, 0.259], ["La", 0.0907, 0.4451, 0.7088], ["La", 0.0376, 0.4793, 0.8459], ["La", 0.9168, 0.7861, 0.8121], ["La", 0.755, 0.1063, 0.6377], ["O", 0.9317, 0.7662, 0.4833], ["O", 0.977, 0.2349, 0.8244], ["O", 0.3853, 0.8845, 0.5732], ["O", 0.0328, 0.6284, 0.5567], ["O", 0.2169, 0.6692, 0.4623], ["O", 0.6112, 0.4286, 0.5246], ["La", 0.1121, 0.1397, 0.624], ["O", 0.2624, 0.4448, 0.2578], ["O", 0.3737, 0.1212, 0.7239], ["O", 0.8719, 0.9993, 0.6128], ["O", 0.801, 0.687, 0.6102], ["O", 0.7822, 0.8893, 0.7773], ["O", 0.2511, 0.6685, 0.3502], ["La", 0.4493, 0.7723, 0.5066], ["O", 0.4479, 0.3161, 0.2901], ["La", 0.4439, 0.3727, 0.7238], ["O", 0.9163, 0.4276, 0.7695], ["La", 0.4209, 0.1335, 0.2429], ["La", 0.3028, 0.8852, 0.3879], ["Sc", 0.7964, 0.473, 0.2367], ["O", 0.5027, 0.9628, 0.4461], ["O", 0.0843, 0.0595, 0.5313], ["La", 0.3431, 0.8438, 0.7531], ["O", 0.5273, 0.6287, 0.7157], ["La", 0.1155, 0.4655, 0.5529], ["O", 0.7539, 0.1612, 0.3876], ["La", 0.5969, 0.1941, 0.4903], ["La", 0.2277, 0.2549, 0.3295], ["O", 0.02, 0.7794, 0.3723], ["La", 0.6149, 0.4261, 0.8609], ["La", 0.6488, 0.9034, 0.3851], ["O", 0.2265, 0.5961, 0.7878], ["O", 0.2228, 0.4651, 0.898], ["O", 0.8686, 0.474, 0.3084], ["O", 0.0971, 0.3758, 0.366], ["La", 0.5436, 0.704, 0.8047], ["Sc", 0.7812, 0.46, 0.7228], ["O", 0.7341, 0.5982, 0.2651], ["O", 0.6668, 0.2067, 0.5811], ["O", 0.7509, 0.2945, 0.8781], ["La", 0.4422, 0.1278, 0.629], ["Sc", 0.2724, 0.5426, 0.4099], ["O", 0.2044, 0.395, 0.4749], ["O", 0.9352, 0.6201, 0.8751], ["O", 0.4895, 0.2607, 0.4229], ["La", 0.5256, 0.582, 0.2957], ["La", 0.5867, 0.5378, 0.4394], ["H", 0.0675, 0.61, 0.1859], ["H", 0.089, 0.9971, 0.2508], ["H", 0.5091, 0.8608, 0.2844], ["H", 0.2585, 0.406, 0.223], ["H", 0.3105, 0.5367, 0.9125], ["H", 0.9264, 0.6433, 0.9112], ["H", 0.3636, 0.1408, 0.9011], ["H", 0.755, 0.2445, 0.9089]]}, "definitions": "The barrier for holes is the channel's valence edge less the insulator's, and that for electrons is the insulator's conduction edge less the channel's. By our own rule, the glass's valence edge passes over one filled level for every 20 anions, which in oxides usually puts it 0.2 to 0.7 eV under the highest, and with nitrogen can put it further. Its conduction edge passes over up to as many empty levels that are spread over fewer than ten atoms.", "run_times": ["r²SCAN and HSE06 on the channel in our DFT code, 2 runs (3 to 12 atoms): 8 to 30 s each on 16 vCPUs (AMD EPYC, Intel Xeon).", "melt, quench and vibrations of the glass with PET-MAD, 6 runs (100 atoms): 1,864 to 2,225 s each on 4 vCPUs (AMD EPYC).", "r²SCAN relaxation of the glass in our DFT code, 6 runs (100 atoms): 293 to 573 s each on 16 vCPUs (AMD EPYC, Intel Xeon).", "levels of the glass in our DFT code, once with HSE06 and twice with dielectric-dependent PBE0, 6 runs (100 atoms): 297 to 589 s each on 16 vCPUs (AMD EPYC, Intel Xeon).", "melt and quench of the film with PET-MAD, 16 runs (112 atoms): 805 to 1,923 s each on 4 vCPUs (AMD EPYC, Intel Xeon).", "relaxation of the sheet on the film with PET-MAD and D3, 16 runs (148 atoms): 328 to 541 s each on 4 vCPUs (AMD EPYC).", "r²SCAN+rVV10 relaxation of the stack in our DFT code, 15 runs (148 atoms): 87 to 281 s each on 16 vCPUs (AMD EPYC, Intel Xeon).", "r²SCAN+rVV10 relaxation of the stack in our DFT code, with no result as it stopped with an error, 2 runs: 368 to 501 s each on 16 vCPUs (AMD EPYC, Intel Xeon)."]}